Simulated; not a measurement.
{"formula": "La4SbPSe2", "space_group": "P2/m", "property": "optical response and colour of a metal", "method": {"name": "r²SCAN+rVV10", "program": "dft", "known_error": "In our tests on 21 metals, its reflectance near 633 nm missed the measured one by 4 percentage points in the median, but by 19 to 28 in copper, TiN and AuAl₂, and in an earlier test by 38 in VN."}, "notes": ["The spectrum is that of independent particles, without local fields or spin–orbit coupling. The free electrons' damping isn't calculated, but taken as 0.1 eV. The transitions between bands are smeared by 0.1 eV, and their lifetimes, which would smooth peaks and dips, are left out.", "A reflectance is a flat surface's at normal incidence, and the colour is that of its mirror reflection in daylight. They and ε are means over polarisations. The film is free-standing and has that mean ε, and the sunlight is AM1.5G. The sphere is far smaller than the wavelength, and a value for a range is a mean over photon energy.", "r²SCAN+rVV10 misplaces the f levels of La, so the transitions from or to them are unreliable.", "The lowest plasmon is taken as the first energy at which ε₁ rises through zero with an ε₂ under 2, or under 5 if that zero is sharp. The strongest peak of energy loss can lie far higher."], "structure": {"cell": {"a": 7.557, "b": 4.374, "c": 7.617, "beta": 109.42}, "sites": [["La", "2m", 0.2416, 0, 0.7351], ["La", "2n", 0.2509, 0.5, 0.2633], ["Sb", "1a", 0, 0, 0], ["P", "1f", 0, 0.5, 0.5], ["Se", "1e", 0.5, 0.5, 0], ["Se", "1g", 0.5, 0, 0.5]], "relaxed_in": "r²SCAN+rVV10", "starting_structure": "a calculated one from the Alexandria database"}, "values": {"unscreened_plasma_energy_of_free_electrons_eV": 3.67, "least_unscreened_plasma_energy_over_polarisations_eV": 3.59, "polarisation_of_plasmon_and_onset": "none, as they are those of the mean ε", "lowest_plasmon_eV": 1.4, "interband_onset_eV": null, "width_of_clear_window_above_plasmon_eV": 0.31, "reflectance_percent": {"450 nm": 28, "550 nm": 28, "633 nm": 23, "650 nm": 21}, "permittivity_at_633_nm": {"ε1": 7.0, "ε2": 2.8}, "interband_ε2": {"0.5 eV": 10, "0.75 eV": 4.8, "1 eV": 2.1, "1.25 eV": 1.1, "1.5 eV": 0.75, "2 eV": 2.9, "3 eV": 6.0, "5 eV": 7.2}, "colour_CIELAB": {"L*": 59, "a*": -6, "b*": -2, "C*": 6}, "sunlight_absorbed_by_an_opaque_piece_percent": 61, "daylight_through_a_10_nm_film_percent": 58, "width_of_hyperbolic_range_eV": 0.0, "absorption_of_a_small_sphere_in_water_um2_per_um3": {"400 to 700 nm": 9.9, "700 to 1350 nm": 19}, "mean_interband_ε2_from_800_to_2500_nm": 3.2}, "ground_state": {"method": "r²SCAN+rVV10", "program": "dft", "energy_above_hull_meV_per_atom": 32, "magnetic_order": "none"}, "notes_on_the_results": {"notes": ["The free electrons' plasma energy is 3.67 eV (3.8 nearly perpendicular to the bc plane, 3.6 along b and 3.6 at 5° from c). With the transitions between bands, the lowest plasmon lies at 1.40 eV, where the mean ε₁ rises through zero and ε₂, with the free electrons' part, is 1.3.", "Up to 8 eV, the mean ε₂ of the transitions between bands has a local peak of 8.2 at 4.2 eV. It is already over 1 at 0.3 eV, the lowest energy that is looked at, so no onset is given. But it falls under 1 higher up. Counting only energies below 5 eV, it stays there longest from 1.29 eV, and that stretch ends at 1.70 eV. It stays under 1 from the plasmon up to 1.70 eV, which is a clear window of 0.31 eV.", "Between 0.5 and 5 eV, a small sphere of it in water absorbs with its most prominent peak at 1.23 eV, where its cross-section for each volume is 72 μm² per μm³ and ε is −3.4 + 1.6i for the polarisation that absorbs most. The sphere's plasmon needs ε₁ near −3.5 and a small ε₂.", "From 6.50 eV to 6.80 eV, ε₁ is negative for one polarisation and positive for another. But to count as hyperbolic it has to be larger in size than ε₂ in both, and no such range is 0.05 eV wide. Within that stretch it comes nearest at 6.68 eV, where ε is −1.3 + 8.2i at 4° from c and 1.2 + 7.8i nearly perpendicular to the bc plane."]}, "run_times": {"this_property": ["r²SCAN+rVV10 single point with independent-particle optics (8 atoms, 250 k-points, 162 bands, k·p interpolation between the k-points): 66 s on 16 vCPUs (AMD EPYC)."]}}